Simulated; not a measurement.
{"material": "amorphous Mg₀.₆Al₀.₄O₁.₂ on InGaP₂", "family": "amorphous insulators on silicon, germanium and other cubic channels", "design": {"channel": "InGaP2", "host": "Mg", "guest": "Al", "share": 0.4, "nitrogen": 0}, "what": "one periodic stack of amorphous Mg₀.₆Al₀.₄O₁.₂ and InGaP₂(001), with two interfaces", "formula": "Al30Ga24In24Mg45O102P40", "method": "A stack is periodic, with two abrupt interfaces on InGaP₂(001), and has no native oxide, interlayer, hydrogen or fixed charge. Both of the channel's faces end in Ga and In. The insulator has just enough extra anions to take the electrons of the faces' cut bonds. The channel is an unstrained, ordered cell of eight atoms, and not a random alloy. The insulator was melted and quenched between the faces by the learned potential PET-MAD, with every mass set to 25 u, under restraints that keep the channel whole, its back bonds free of anions, the anions apart and the film unpolarised. Then r²SCAN relaxed it for up to about eight steps at one k-point, with the channel's inner planes held, and lined up the two sides by the potentials at their atoms. The insulator's edges are medians over 6 cells of the glass alone, which PET-MAD quenched and r²SCAN relaxed. They are from PBE0 with 1/ε∞ of exact exchange, in one snapshot of PET-MAD's zero-point and 300 K vibrations. The channel's edges are HSE06's at r²SCAN's lattice, with the valence edge raised as spin–orbit coupling raises r²SCAN's. The code is our DFT code, but for the channel's lattice and spin–orbit shift and the glass's ε∞, which are VASP's.", "check_against_measurements": {"summary": "This method failed its check, against internal photoemission from one group on 12 channels and photoemission from seven groups on silicon. Between channels, a change in the insulator's conduction edge over the channel's valence edge was 0.68 eV off (root mean square), where 0.5 was allowed and predicting no change gives 0.70. A change of insulator was 0.69 eV off for electrons, against 0.64, and 0.87 for holes, against 0.92. Without silica, both were about twice as far off as predicting no change. Against internal photoemission, the conduction edges of insulators other than silica lay 0.5 eV too low on silicon, on average, and 0.5 eV too high on germanium. Barriers for holes were 0.7 eV too high on average, and Al₂O₃'s and HfO₂'s on silicon 0.9 to 2.3 eV too high. Nine of the alloy channels weren't compared, SiGe among them. The channel's gap, which the barrier for electrons subtracts, is unchecked, as are the density, the permittivity and the bonds.", "properties": {}}, "caveats": ["The potential feels no long-range field, and it sets where the ions near the interface end up, and so the interface's dipole. Melting eight pairs again in r²SCAN moved their mean barriers by up to 0.7 eV, and the standard errors leave that out.", "A stack has a gap if r²SCAN gives it over 0.3 eV at its one k-point. The others are averaged in, and the mean is unsound if they are the majority.", "By our own rule, a cell is partly crystallised if its cations' strongest Bragg peak is over half a perfect crystal's. Glassy ones have 0.15 to 0.4 of it, and some lie between.", "The hybrid's gaps of these glasses can miss those of real films by about 2 eV either way. Silica's is 9.9 eV against a measured 8.9 (Afanas'ev and Stesmans, 2000)."], "this_stack": {"electron_barrier_ev": 2.179, "hole_barrier_ev": 2.479, "r2scan_gap_at_one_k_point_ev": 1.978}, "mean_of_all_stacks": {"electron_barrier_ev": 1.667, "hole_barrier_ev": 2.991, "percent_with_a_gap": 100.0}, "partly_crystallised": false, "strongest_bragg_peak_of_the_cations": 0.169, "mean_atom_of_the_channel_faces": {"bonds_to_insulator_anions": 2.25, "bonds_to_insulator_cations": 0.5, "bonds_along_the_face": 0.0, "share_with_under_four_bonds": 0.0}, "largest_force_left_ev_angstrom": 0.089, "quench_ps": 14.1, "structure_from_learned_potential": {"lattice_angstrom": [[11.355, 0.0, 0.0], [0.0, 11.355, 0.0], [0.0, 0.0, 33.068]], "sites_fractional": [["Ga", 0.9982, 0.9664, 0.4285], ["In", 0.2765, 0.2718, 0.4357], ["Ga", 0.9601, 0.5177, 0.4277], ["In", 0.269, 0.7296, 0.4286], ["Ga", 0.4686, 0.9827, 0.4294], ["In", 0.7853, 0.2548, 0.4385], ["Ga", 0.5039, 0.4812, 0.4181], ["In", 0.7041, 0.7317, 0.4305], ["P", 0.1069, 0.3799, 0.3952], ["P", 0.3795, 0.13, 0.3877], ["P", 0.1193, 0.8535, 0.3865], ["P", 0.3881, 0.6143, 0.3812], ["P", 0.628, 0.3456, 0.3867], ["P", 0.8952, 0.1177, 0.3908], ["P", 0.6015, 0.8764, 0.3871], ["P", 0.8642, 0.6389, 0.3831], ["Ga", 0.0023, 0.2502, 0.3459], ["In", 0.246, 0.9974, 0.3451], ["Ga", 0.9963, 0.7478, 0.3421], ["In", 0.2387, 0.4912, 0.3439], ["Ga", 0.4988, 0.2427, 0.3431], ["In", 0.7497, 0.0007, 0.3457], ["Ga", 0.4987, 0.75, 0.3416], ["In", 0.7436, 0.4918, 0.3435], ["P", 0.1144, 0.125, 0.3004], ["P", 0.3856, 0.375, 0.3004], ["P", 0.1144, 0.625, 0.3004], ["P", 0.3856, 0.875, 0.3004], ["P", 0.6144, 0.125, 0.3004], ["P", 0.8856, 0.375, 0.3004], ["P", 0.6144, 0.625, 0.3004], ["P", 0.8856, 0.875, 0.3004], ["Ga", 0.0, 0.0, 0.2575], ["In", 0.25, 0.25, 0.2575], ["Ga", 0.0, 0.5, 0.2575], ["In", 0.25, 0.75, 0.2575], ["Ga", 0.5, 0.0, 0.2575], ["In", 0.75, 0.25, 0.2575], ["Ga", 0.5, 0.5, 0.2575], ["In", 0.75, 0.75, 0.2575], ["P", 0.1144, 0.375, 0.2146], ["P", 0.3856, 0.125, 0.2146], ["P", 0.1144, 0.875, 0.2146], ["P", 0.3856, 0.625, 0.2146], ["P", 0.6144, 0.375, 0.2146], ["P", 0.8856, 0.125, 0.2146], ["P", 0.6144, 0.875, 0.2146], ["P", 0.8856, 0.625, 0.2146], ["Ga", 0.0, 0.25, 0.1717], ["In", 0.25, 0.0, 0.1717], ["Ga", 0.0, 0.75, 0.1717], ["In", 0.25, 0.5, 0.1717], ["Ga", 0.5, 0.25, 0.1717], ["In", 0.75, 0.0, 0.1717], ["Ga", 0.5, 0.75, 0.1717], ["In", 0.75, 0.5, 0.1717], ["P", 0.1144, 0.125, 0.1288], ["P", 0.3856, 0.375, 0.1288], ["P", 0.1144, 0.625, 0.1288], ["P", 0.3856, 0.875, 0.1288], ["P", 0.6144, 0.125, 0.1288], ["P", 0.8856, 0.375, 0.1288], ["P", 0.6144, 0.625, 0.1288], ["P", 0.8856, 0.875, 0.1288], ["Ga", 0.9986, 0.0018, 0.0882], ["In", 0.2522, 0.2509, 0.0853], ["Ga", 0.9961, 0.5013, 0.0863], ["In", 0.2553, 0.749, 0.085], ["Ga", 0.4926, 0.0075, 0.0876], ["In", 0.7509, 0.2553, 0.0838], ["Ga", 0.5069, 0.5022, 0.083], ["In", 0.7476, 0.75, 0.0836], ["P", 0.1235, 0.3896, 0.0438], ["P", 0.3832, 0.1261, 0.0407], ["P", 0.1157, 0.8851, 0.0465], ["P", 0.401, 0.6385, 0.0379], ["P", 0.6298, 0.3896, 0.0376], ["P", 0.899, 0.1251, 0.0418], ["P", 0.6113, 0.8937, 0.0454], ["P", 0.8753, 0.6095, 0.0391], ["Ga", 0.0307, 0.2469, 0.0035], ["In", 0.2447, 0.9977, 0.9959], ["Ga", 0.0078, 0.7413, 0.0115], ["In", 0.2403, 0.5349, 0.0011], ["Ga", 0.5083, 0.2551, 0.0025], ["In", 0.719, 0.0459, 0.0051], ["Ga", 0.4881, 0.8034, 0.9974], ["In", 0.7891, 0.4715, 0.9783], ["Al", 0.6998, 0.4458, 0.5611], ["O", 0.6741, 0.4921, 0.7518], ["O", 0.0613, 0.2861, 0.5224], ["O", 0.2142, 0.2417, 0.7144], ["Mg", 0.8829, 0.7018, 0.9177], ["Al", 0.3001, 0.5745, 0.9052], ["O", 0.055, 0.4482, 0.6916], ["Al", 0.1253, 0.7701, 0.9379], ["Mg", 0.4131, 0.191, 0.7728], ["O", 0.5428, 0.8035, 0.5592], ["O", 0.2505, 0.5159, 0.749], ["O", 0.0972, 0.92, 0.6006], ["Mg", 0.1621, 0.1066, 0.7508], ["O", 0.2177, 0.2165, 0.8856], ["Al", 0.8533, 0.2382, 0.8418], ["O", 0.6233, 0.173, 0.9735], ["Al", 0.9084, 0.502, 0.6975], ["O", 0.5126, 0.9007, 0.693], ["O", 0.2192, 0.4796, 0.9403], ["Al", 0.1032, 0.2867, 0.8546], ["O", 0.6547, 0.4762, 0.9316], ["O", 0.8537, 0.9293, 0.6112], ["O", 0.3643, 0.9309, 0.6116], ["O", 0.3875, 0.8374, 0.7734], ["Mg", 0.7596, 0.4403, 0.8824], ["Al", 0.0018, 0.7739, 0.8013], ["O", 0.9661, 0.1151, 0.9281], ["Al", 0.6701, 0.8812, 0.9252], ["O", 0.5354, 0.0065, 0.4785], ["Mg", 0.5135, 0.8269, 0.6213], ["Mg", 0.4574, 0.9107, 0.5228], ["O", 0.2538, 0.1522, 0.4849], ["Al", 0.8605, 0.1521, 0.7294], ["O", 0.9169, 0.1806, 0.6795], ["Mg", 0.2772, 0.927, 0.8113], ["Mg", 0.2157, 0.9132, 0.4842], ["O", 0.3768, 0.892, 0.9702], ["O", 0.7804, 0.1261, 0.8185], ["Mg", 0.7116, 0.7779, 0.5462], ["Al", 0.4405, 0.5748, 0.6694], ["Mg", 0.3514, 0.6687, 0.7542], ["Mg", 0.4389, 0.4399, 0.5087], ["O", 0.6814, 0.5973, 0.5772], ["Mg", 0.0512, 0.513, 0.9114], ["O", 0.2012, 0.7315, 0.4864], ["O", 0.2118, 0.1388, 0.5601], ["Mg", 0.6472, 0.1649, 0.914], ["O", 0.1413, 0.9332, 0.9402], ["O", 0.7422, 0.7729, 0.8948], ["O", 0.6567, 0.3721, 0.6044], ["O", 0.7574, 0.698, 0.4919], ["Mg", 0.6275, 0.0973, 0.5153], ["Mg", 0.0704, 0.2743, 0.6803], ["Mg", 0.5087, 0.7568, 0.8141], ["Al", 0.9259, 0.2606, 0.9232], ["O", 0.6088, 0.9133, 0.8164], ["O", 0.7934, 0.1679, 0.5936], ["Al", 0.2219, 0.2085, 0.6075], ["Al", 0.234, 0.6403, 0.5287], ["Mg", 0.7218, 0.5159, 0.4837], ["Mg", 0.2918, 0.4678, 0.8109], ["O", 0.9481, 0.8849, 0.6849], ["O", 0.9184, 0.8173, 0.5372], ["O", 0.8891, 0.8728, 0.4577], ["Al", 0.3383, 0.1697, 0.5294], ["O", 0.6028, 0.0026, 0.9005], ["O", 0.2937, 0.5119, 0.6696], ["Al", 0.9929, 0.4792, 0.8011], ["O", 0.7733, 0.9587, 0.9541], ["O", 0.6465, 0.3858, 0.8252], ["O", 0.4489, 0.5418, 0.9089], ["Mg", 0.2669, 0.5945, 0.6144], ["O", 0.2263, 0.5369, 0.8618], ["Mg", 0.7749, 0.2703, 0.6434], ["O", 0.1887, 0.3565, 0.6001], ["O", 0.4675, 0.3215, 0.7398], ["Al", 0.5922, 0.7677, 0.6999], ["O", 0.3984, 0.4035, 0.4521], ["Al", 0.9096, 0.7437, 0.49], ["O", 0.9978, 0.1772, 0.8425], ["Al", 0.5218, 0.9738, 0.8557], ["O", 0.1363, 0.1424, 0.6447], ["Mg", 0.6477, 0.0604, 0.7862], ["Mg", 0.6087, 0.0632, 0.6976], ["O", 0.874, 0.5296, 0.9226], ["O", 0.7813, 0.275, 0.7482], ["O", 0.9772, 0.6084, 0.4759], ["O", 0.9577, 0.759, 0.7516], ["O", 0.5056, 0.0643, 0.7477], ["O", 0.6113, 0.5762, 0.4435], ["Mg", 0.9323, 0.0416, 0.8108], ["Al", 0.7367, 0.0255, 0.5932], ["O", 0.4983, 0.7979, 0.8736], ["O", 0.8416, 0.4103, 0.5426], ["O", 0.5951, 0.0085, 0.6174], ["O", 0.5839, 0.7758, 0.9535], ["Mg", 0.6807, 0.5316, 0.6376], ["Al", 0.4135, 0.9436, 0.7339], ["O", 0.0077, 0.624, 0.8193], ["O", 0.2198, 0.7175, 0.5763], ["O", 0.912, 0.3231, 0.972], ["Al", 0.0113, 0.7508, 0.702], ["O", 0.2685, 0.0983, 0.7966], ["O", 0.7521, 0.0381, 0.7326], ["Mg", 0.2804, 0.1156, 0.678], ["O", 0.4207, 0.3403, 0.9634], ["Mg", 0.2572, 0.3058, 0.9392], ["Mg", 0.1312, 0.0955, 0.918], ["Al", 0.1854, 0.3684, 0.5471], ["Mg", 0.3223, 0.3753, 0.7207], ["O", 0.029, 0.3492, 0.897], ["O", 0.3878, 0.3177, 0.8231], ["O", 0.4311, 0.6515, 0.6228], ["Mg", 0.7677, 0.6434, 0.76], ["O", 0.2759, 0.9983, 0.7184], ["O", 0.1626, 0.1845, 0.9723], ["O", 0.1137, 0.3863, 0.8134], ["O", 0.1429, 0.5106, 0.5323], ["O", 0.539, 0.2913, 0.8939], ["Mg", 0.1482, 0.685, 0.8534], ["O", 0.6287, 0.2196, 0.6733], ["Mg", 0.8188, 0.792, 0.6554], ["O", 0.6078, 0.4345, 0.5183], ["Al", 0.1034, 0.1297, 0.5164], ["Al", 0.969, 0.9244, 0.5722], ["O", 0.7958, 0.266, 0.8924], ["O", 0.6722, 0.6654, 0.8116], ["Mg", 0.8571, 0.9965, 0.503], ["O", 0.7193, 0.7795, 0.7288], ["O", 0.4741, 0.6668, 0.7106], ["Al", 0.4524, 0.0566, 0.6022], ["Mg", 0.5693, 0.5248, 0.7967], ["Mg", 0.9429, 0.9637, 0.951], ["O", 0.3624, 0.9814, 0.8642], ["O", 0.5378, 0.4584, 0.667], ["O", 0.0459, 0.6883, 0.9006], ["Mg", 0.5066, 0.6377, 0.5675], ["O", 0.8575, 0.4178, 0.4571], ["O", 0.4684, 0.1036, 0.5499], ["Mg", 0.3357, 0.1518, 0.8478], ["Mg", 0.372, 0.8601, 0.9095], ["Al", 0.2393, 0.8757, 0.5826], ["O", 0.7798, 0.1631, 0.4937], ["O", 0.4203, 0.6011, 0.8033], ["Mg", 0.738, 0.8108, 0.8357], ["Mg", 0.6192, 0.3597, 0.713], ["O", 0.522, 0.1331, 0.8309], ["O", 0.3481, 0.8877, 0.4471], ["O", 0.2639, 0.7261, 0.9123], ["Mg", 0.5282, 0.3067, 0.6363], ["O", 0.0749, 0.019, 0.4753], ["O", 0.6523, 0.7359, 0.6509], ["O", 0.7972, 0.4332, 0.6704], ["O", 0.9006, 0.4976, 0.7556], ["Mg", 0.8481, 0.8957, 0.7385], ["O", 0.9594, 0.7979, 0.9613], ["O", 0.9845, 0.0837, 0.7554], ["O", 0.8694, 0.3912, 0.8238], ["O", 0.7224, 0.9713, 0.5424], ["O", 0.1381, 0.6798, 0.9834], ["Al", 0.5317, 0.2891, 0.8407], ["Al", 0.1733, 0.5452, 0.7034], ["Mg", 0.9805, 0.4593, 0.5122], ["O", 0.9076, 0.6509, 0.6798], ["Mg", 0.9971, 0.0245, 0.6509], ["Mg", 0.5738, 0.6693, 0.9057], ["O", 0.1517, 0.6947, 0.6988], ["O", 0.3328, 0.3246, 0.5335], ["O", 0.8887, 0.874, 0.8152], ["O", 0.3785, 0.5834, 0.533], ["Al", 0.5139, 0.4107, 0.9268], ["O", 0.9742, 0.0631, 0.5433], ["Al", 0.7703, 0.3976, 0.7787], ["O", 0.2893, 0.9247, 0.535], ["O", 0.377, 0.1801, 0.6272], ["O", 0.1403, 0.8241, 0.8183], ["Mg", 0.8752, 0.2328, 0.5454]]}, "structure_after_r2scan": {"lattice_angstrom": [[11.355, 0.0, 0.0], [0.0, 11.355, 0.0], [0.0, 0.0, 33.068]], "sites_fractional": [["Ga", 0.9863, 0.9598, 0.4257], ["In", 0.2805, 0.2686, 0.4439], ["Ga", 0.9614, 0.5115, 0.4257], ["In", 0.2708, 0.7259, 0.4277], ["Ga", 0.4684, 0.9807, 0.4273], ["In", 0.7832, 0.249, 0.439], ["Ga", 0.5085, 0.4868, 0.4155], ["In", 0.717, 0.7357, 0.4294], ["P", 0.1102, 0.3737, 0.3971], ["P", 0.3769, 0.1327, 0.3895], ["P", 0.1202, 0.8527, 0.3865], ["P", 0.3884, 0.6153, 0.3789], ["P", 0.6292, 0.3435, 0.3867], ["P", 0.8921, 0.1164, 0.3895], ["P", 0.6028, 0.8742, 0.3862], ["P", 0.867, 0.6359, 0.3815], ["Ga", 0.0035, 0.2498, 0.3465], ["In", 0.2467, 0.999, 0.3456], ["Ga", 0.9973, 0.747, 0.3416], ["In", 0.2366, 0.4874, 0.3447], ["Ga", 0.4978, 0.2421, 0.3437], ["In", 0.7478, 0.9997, 0.345], ["Ga", 0.4996, 0.7507, 0.341], ["In", 0.743, 0.4901, 0.3433], ["P", 0.1144, 0.125, 0.3004], ["P", 0.3856, 0.375, 0.3004], ["P", 0.1144, 0.625, 0.3004], ["P", 0.3856, 0.875, 0.3004], ["P", 0.6144, 0.125, 0.3004], ["P", 0.8856, 0.375, 0.3004], ["P", 0.6144, 0.625, 0.3004], ["P", 0.8856, 0.875, 0.3004], ["Ga", 0.0, 0.0, 0.2575], ["In", 0.25, 0.25, 0.2575], ["Ga", 0.0, 0.5, 0.2575], ["In", 0.25, 0.75, 0.2575], ["Ga", 0.5, 0.0, 0.2575], ["In", 0.75, 0.25, 0.2575], ["Ga", 0.5, 0.5, 0.2575], ["In", 0.75, 0.75, 0.2575], ["P", 0.1144, 0.375, 0.2146], ["P", 0.3856, 0.125, 0.2146], ["P", 0.1144, 0.875, 0.2146], ["P", 0.3856, 0.625, 0.2146], ["P", 0.6144, 0.375, 0.2146], ["P", 0.8856, 0.125, 0.2146], ["P", 0.6144, 0.875, 0.2146], ["P", 0.8856, 0.625, 0.2146], ["Ga", 0.0, 0.25, 0.1717], ["In", 0.25, 0.0, 0.1717], ["Ga", 0.0, 0.75, 0.1717], ["In", 0.25, 0.5, 0.1717], ["Ga", 0.5, 0.25, 0.1717], ["In", 0.75, 0.0, 0.1717], ["Ga", 0.5, 0.75, 0.1717], ["In", 0.75, 0.5, 0.1717], ["P", 0.1144, 0.125, 0.1288], ["P", 0.3856, 0.375, 0.1288], ["P", 0.1144, 0.625, 0.1288], ["P", 0.3856, 0.875, 0.1288], ["P", 0.6144, 0.125, 0.1288], ["P", 0.8856, 0.375, 0.1288], ["P", 0.6144, 0.625, 0.1288], ["P", 0.8856, 0.875, 0.1288], ["Ga", 0.9974, 0.0026, 0.088], ["In", 0.2502, 0.2524, 0.0851], ["Ga", 0.9962, 0.5011, 0.0858], ["In", 0.2544, 0.7491, 0.0844], ["Ga", 0.4922, 0.0069, 0.0873], ["In", 0.7502, 0.255, 0.0846], ["Ga", 0.5054, 0.5035, 0.0832], ["In", 0.7468, 0.7504, 0.0837], ["P", 0.1217, 0.3888, 0.0426], ["P", 0.3788, 0.1229, 0.0414], ["P", 0.1129, 0.8847, 0.0462], ["P", 0.3991, 0.6392, 0.0372], ["P", 0.627, 0.3876, 0.0397], ["P", 0.8958, 0.1261, 0.0421], ["P", 0.6099, 0.8926, 0.0451], ["P", 0.8725, 0.6093, 0.0398], ["Ga", 0.0265, 0.2454, 0.0022], ["In", 0.2392, 0.9978, 0.9951], ["Ga", 0.0042, 0.7407, 0.0115], ["In", 0.2406, 0.533, 0.9992], ["Ga", 0.5018, 0.2551, 0.005], ["In", 0.7152, 0.0482, 0.0051], ["Ga", 0.484, 0.8051, 0.9966], ["In", 0.7831, 0.4679, 0.9815], ["Al", 0.7042, 0.446, 0.5603], ["O", 0.6875, 0.4911, 0.7528], ["O", 0.0574, 0.2773, 0.5163], ["O", 0.2163, 0.2451, 0.7132], ["Mg", 0.8745, 0.7026, 0.9181], ["Al", 0.2948, 0.5775, 0.9044], ["O", 0.0658, 0.4496, 0.6829], ["Al", 0.1182, 0.7686, 0.9379], ["Mg", 0.414, 0.1989, 0.7755], ["O", 0.5358, 0.7781, 0.5476], ["O", 0.2545, 0.5183, 0.7451], ["O", 0.1044, 0.9165, 0.5979], ["Mg", 0.1659, 0.1117, 0.7504], ["O", 0.2109, 0.2199, 0.8862], ["Al", 0.8478, 0.2472, 0.8395], ["O", 0.6155, 0.174, 0.9748], ["Al", 0.9218, 0.5045, 0.6897], ["O", 0.514, 0.9127, 0.6952], ["O", 0.2108, 0.4796, 0.9382], ["Al", 0.0992, 0.2912, 0.8545], ["O", 0.6454, 0.4594, 0.9389], ["O", 0.8588, 0.9227, 0.6097], ["O", 0.3698, 0.9156, 0.6068], ["O", 0.3861, 0.8406, 0.7729], ["Mg", 0.7379, 0.44, 0.8879], ["Al", 0.9979, 0.7754, 0.7987], ["O", 0.9611, 0.1175, 0.9288], ["Al", 0.6673, 0.8834, 0.9257], ["O", 0.531, 0.0023, 0.4771], ["Mg", 0.5123, 0.8041, 0.6095], ["Mg", 0.4463, 0.8769, 0.5096], ["O", 0.2356, 0.1088, 0.4809], ["Al", 0.8642, 0.1479, 0.7258], ["O", 0.9212, 0.1743, 0.6759], ["Mg", 0.2735, 0.9283, 0.8112], ["Mg", 0.2091, 0.9226, 0.4801], ["O", 0.3736, 0.8952, 0.9697], ["O", 0.7797, 0.1345, 0.8151], ["Mg", 0.7098, 0.7658, 0.5443], ["Al", 0.4442, 0.572, 0.6645], ["Mg", 0.3579, 0.6701, 0.7507], ["Mg", 0.4351, 0.4225, 0.506], ["O", 0.6972, 0.597, 0.5764], ["Mg", 0.0366, 0.5127, 0.916], ["O", 0.2086, 0.7281, 0.4858], ["O", 0.2043, 0.144, 0.5578], ["Mg", 0.6312, 0.1676, 0.915], ["O", 0.1348, 0.9331, 0.9396], ["O", 0.7381, 0.7785, 0.8938], ["O", 0.6546, 0.3707, 0.6021], ["O", 0.7629, 0.6905, 0.4918], ["Mg", 0.624, 0.0796, 0.5164], ["Mg", 0.0727, 0.2737, 0.6795], ["Mg", 0.5086, 0.761, 0.8122], ["Al", 0.9188, 0.2617, 0.9215], ["O", 0.6056, 0.9206, 0.8179], ["O", 0.7848, 0.1598, 0.5922], ["Al", 0.2348, 0.2122, 0.6044], ["Al", 0.2275, 0.6271, 0.526], ["Mg", 0.7196, 0.517, 0.4819], ["Mg", 0.3008, 0.4742, 0.8086], ["O", 0.9508, 0.8882, 0.6847], ["O", 0.9345, 0.8185, 0.5327], ["O", 0.8783, 0.8574, 0.4528], ["Al", 0.3271, 0.1178, 0.5253], ["O", 0.5947, 0.0029, 0.9024], ["O", 0.3, 0.5071, 0.665], ["Al", 0.9998, 0.481, 0.7984], ["O", 0.7705, 0.9592, 0.9548], ["O", 0.6257, 0.4112, 0.8418], ["O", 0.4427, 0.5466, 0.9139], ["Mg", 0.2895, 0.5495, 0.6002], ["O", 0.2382, 0.5497, 0.8577], ["Mg", 0.7764, 0.264, 0.6423], ["O", 0.23, 0.3618, 0.5898], ["O", 0.4688, 0.3238, 0.7407], ["Al", 0.587, 0.7768, 0.694], ["O", 0.4028, 0.4107, 0.4485], ["Al", 0.9137, 0.7362, 0.4883], ["O", 0.9925, 0.1828, 0.8427], ["Al", 0.5161, 0.9778, 0.8568], ["O", 0.1423, 0.1538, 0.6414], ["Mg", 0.645, 0.0655, 0.7879], ["Mg", 0.6074, 0.0667, 0.7006], ["O", 0.8601, 0.532, 0.9251], ["O", 0.7841, 0.2743, 0.7394], ["O", 0.9801, 0.6023, 0.4733], ["O", 0.9479, 0.753, 0.7496], ["O", 0.5047, 0.0709, 0.7508], ["O", 0.6159, 0.5819, 0.4407], ["Mg", 0.9312, 0.0502, 0.8083], ["Al", 0.7389, 0.0135, 0.5916], ["O", 0.4876, 0.7994, 0.8721], ["O", 0.8364, 0.3979, 0.5389], ["O", 0.5966, 0.9911, 0.6122], ["O", 0.5815, 0.7766, 0.9532], ["Mg", 0.684, 0.5284, 0.6358], ["Al", 0.4131, 0.9508, 0.735], ["O", 0.0042, 0.6255, 0.8168], ["O", 0.2255, 0.7089, 0.572], ["O", 0.9095, 0.3236, 0.971], ["Al", 0.0115, 0.7517, 0.7005], ["O", 0.268, 0.1005, 0.7971], ["O", 0.7541, 0.038, 0.7322], ["Mg", 0.2825, 0.1202, 0.6771], ["O", 0.4066, 0.3479, 0.9699], ["Mg", 0.2536, 0.3054, 0.9397], ["Mg", 0.1251, 0.0963, 0.9174], ["Al", 0.1898, 0.3522, 0.5376], ["Mg", 0.3265, 0.3776, 0.7189], ["O", 0.0199, 0.3545, 0.8958], ["O", 0.3815, 0.3202, 0.824], ["O", 0.445, 0.6273, 0.6145], ["Mg", 0.7666, 0.6538, 0.7564], ["O", 0.2772, 0.0041, 0.7176], ["O", 0.1601, 0.182, 0.9722], ["O", 0.1161, 0.3891, 0.8134], ["O", 0.1384, 0.4957, 0.5258], ["O", 0.5088, 0.2874, 0.9005], ["Mg", 0.1397, 0.6848, 0.8522], ["O", 0.6291, 0.2163, 0.6724], ["Mg", 0.8142, 0.7932, 0.6558], ["O", 0.5979, 0.4584, 0.5205], ["Al", 0.0918, 0.1213, 0.5149], ["Al", 0.9733, 0.9187, 0.5714], ["O", 0.789, 0.2692, 0.8909], ["O", 0.6756, 0.6803, 0.8072], ["Mg", 0.8644, 0.985, 0.5017], ["O", 0.7214, 0.7803, 0.72], ["O", 0.4709, 0.6735, 0.7037], ["Al", 0.4559, 0.0446, 0.6], ["Mg", 0.5859, 0.5284, 0.7995], ["Mg", 0.9396, 0.9647, 0.9511], ["O", 0.3564, 0.9857, 0.8649], ["O", 0.5437, 0.4559, 0.6672], ["O", 0.039, 0.6842, 0.9005], ["Mg", 0.5171, 0.6081, 0.5585], ["O", 0.8547, 0.4146, 0.4551], ["O", 0.4666, 0.1031, 0.5494], ["Mg", 0.3307, 0.1551, 0.8489], ["Mg", 0.363, 0.8624, 0.9089], ["Al", 0.2425, 0.8657, 0.5795], ["O", 0.7744, 0.1535, 0.4932], ["O", 0.4321, 0.6017, 0.7986], ["Mg", 0.7381, 0.8193, 0.8345], ["Mg", 0.6176, 0.3562, 0.7135], ["O", 0.5213, 0.1423, 0.8354], ["O", 0.3575, 0.8768, 0.4497], ["O", 0.2572, 0.7275, 0.9137], ["Mg", 0.5314, 0.3032, 0.6354], ["O", 0.0433, 0.0077, 0.4761], ["O", 0.6465, 0.7429, 0.6453], ["O", 0.8082, 0.4319, 0.6653], ["O", 0.9255, 0.492, 0.748], ["Mg", 0.8456, 0.8949, 0.7368], ["O", 0.9561, 0.7978, 0.9611], ["O", 0.9888, 0.0928, 0.7537], ["O", 0.8686, 0.3899, 0.815], ["O", 0.7271, 0.9552, 0.5408], ["O", 0.1323, 0.6766, 0.9833], ["Al", 0.519, 0.3003, 0.8472], ["Al", 0.1811, 0.5479, 0.6981], ["Mg", 0.9757, 0.4457, 0.5083], ["O", 0.9118, 0.6537, 0.6753], ["Mg", 0.0024, 0.0237, 0.6492], ["Mg", 0.5595, 0.6766, 0.9049], ["O", 0.1516, 0.6963, 0.6989], ["O", 0.3192, 0.2923, 0.5122], ["O", 0.8871, 0.8808, 0.8111], ["O", 0.3627, 0.55, 0.5368], ["Al", 0.5007, 0.4125, 0.9323], ["O", 0.9703, 0.0615, 0.545], ["Al", 0.8052, 0.4012, 0.765], ["O", 0.2907, 0.9383, 0.5318], ["O", 0.382, 0.1703, 0.6258], ["O", 0.1348, 0.8258, 0.8171], ["Mg", 0.8641, 0.2214, 0.5441]]}, "definitions": "The barrier for holes is the channel's valence edge less the insulator's, and that for electrons is the insulator's conduction edge less the channel's. By our own rule, the glass's valence edge passes over one filled level for every 20 anions, which in oxides usually puts it 0.2 to 0.7 eV under the highest, and with nitrogen can put it further. Its conduction edge passes over up to as many empty levels that are spread over fewer than ten atoms.", "run_times": ["r²SCAN and HSE06 on the channel's crystal in our DFT code (8 atoms): 85 s on 16 vCPUs (Intel Xeon).", "melt, quench and vibrations of the glass with PET-MAD, 6 runs (132 atoms): 1,480 to 3,333 s each on 4 vCPUs (AMD EPYC, Intel Xeon).", "r²SCAN relaxation of the glass in our DFT code, 6 runs (132 atoms): 103 to 296 s each on 16 vCPUs (AMD EPYC).", "levels of the glass in our DFT code, once with HSE06 and twice with dielectric-dependent PBE0, 6 runs (132 atoms): 271 to 443 s each on 16 vCPUs (AMD EPYC).", "melt and quench of the insulator on the channel with PET-MAD, 10 runs (265 atoms): 565 to 5,473 s each on 16 vCPUs (AMD EPYC, Intel Xeon).", "r²SCAN relaxation of the stack in our DFT code, 10 runs (265 atoms): 177 to 570 s each on 16 vCPUs (AMD EPYC, Intel Xeon)."]}